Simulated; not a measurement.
{"formula": "Ba7Ru4O15Br2", "space_group": "R-3m", "property": "plasma frequency and Fermi velocity", "method": {"name": "r²SCAN", "program": "The DFT code and BoltzTraP2 26.3.1", "known_error": "In our tests on 28 metals, its plasma frequencies missed the measured ones by 13% in the median and were mostly too high, most of all in the magnets Fe and FeSn, at 1.7 and 2.6 times the measured."}, "notes": ["BoltzTraP2 interpolated the bands from 6860 irreducible k-points. The sums over the Fermi surface are at 300 K, without spin–orbit coupling. The plasma frequency is Drude's, unscreened. All electrons are taken to have one mean free path λ, which isn't calculated. Correlations that make electrons heavier are left out.", "These are the figures of the magnetic order that is given, and can change much with that order.", "The remaining notes are on the crystal's structure and ground state.", "Without a U, r²SCAN can turn an insulating oxide or halide with moments into a metal.", "r²SCAN can give a metal moments that are too large, or that the real one lacks, and can choose the wrong order."], "caution": "Some of these results are doubtful; see the notes after them.", "values": {"plasma_frequency_eV": 1.18, "rms_fermi_velocity_1e5_m_per_s": 3.55, "resistivity_times_mean_free_path_1e-16_ohm_m2": 126, "lowest_plasma_frequency_eV": 0.0, "highest_plasma_frequency_eV": 1.44, "resistivity_times_mean_free_path_along_best_axis_1e-16_ohm_m2": 84.3, "resistivity_times_mean_free_path_along_worst_axis_1e-16_ohm_m2": null, "spin_polarisation_of_current_percent": 100}, "structure": {"cell": {"a": 5.816, "c": 52.951}, "sites": [["Ba", "3a", 0, 0, 0], ["Ba", "6c", 0, 0, 0.0814], ["Ba", "6c", 0, 0, 0.2089], ["Ba", "6c", 0, 0, 0.2876], ["Ru", "6c", 0, 0, 0.3535], ["Ru", "6c", 0, 0, 0.4047], ["O", "9e", 0.5, 0, 0], ["O", "18h", 0.1513, 0.8487, 0.6221], ["O", "18h", 0.1604, 0.8396, 0.4226], ["Br", "6c", 0, 0, 0.1439]], "relaxed_in": "r²SCAN", "starting_structure": "a measured one from the Crystallography Open Database"}, "ground_state": {"method": "r²SCAN", "program": "dft", "energy_above_hull_meV_per_atom": 0, "magnetic_order": "ferrimagnetic", "kind_of_order_is_decided_in_this_method": false}, "notes_on_the_results": {"notes": ["The plasma frequency is 1.44 eV in the ab plane and 0.00 along c, with a root mean square of 1.18.", "The resistivity times λ is 84.3 × 10⁻¹⁶ Ω m² in the ab plane and over 100000 along c, with a harmonic mean of 126. A product of over 999 isn't given as a value, since it is only rough, and the k-mesh's noise can make it far too low.", "The mean plasma frequency is 1.18 eV for the majority spin and 0.00 eV for the minority spin, which add in squares. In these sums the two spins have 0.08 and 0.00 states per eV and atom. With one relaxation time, the current's spin polarisation is 100%, in favour of the majority spin.", "A plasma frequency under 0.2 eV may be mostly the k-mesh's noise.", "The remaining notes are on the crystal's structure and ground state.", "The magnetic order is undecided, since the lowest states are too close to rank with confidence.", "The Ru ions lie on a symmetry axis and, by a rough count from the net moment, may have their d level partly filled, and no run started from a Jahn–Teller distortion that alternates from ion to ion. So r²SCAN could have missed a gap that needs such a distortion, or an order of the orbitals or charges.", "The ground state leaves out spin–orbit coupling, which is strong on Ru, and can change or remove the moments, and with them the order and any gap."]}, "run_times": {"this_property": ["r²SCAN single point with band energies, 35 runs (28 atoms, 200 k-points, spin-polarised): from 35 s (bands at 21 k-points) to 3.3 min (bands at 320 k-points) on 16 vCPUs (AMD EPYC), summing to 73 min.", "BoltzTraP2, band interpolation and Boltzmann transport, 6 runs (28 atoms): from 3 s (10 bands, 130 irreducible k-points) to 46 s (11 bands, 2,475 irreducible k-points) on 4 vCPUs (AMD EPYC), summing to 72 s.", "BoltzTraP2, band interpolation and Boltzmann transport (28 atoms, 11 bands, 6,860 irreducible k-points): 3.5 min on 32 vCPUs (AMD EPYC).", "Together these used 21 vCPU-hours."]}}